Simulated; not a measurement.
{"formula": "Tl2AgBiBr6", "space_group": "P2_1/c", "property": "orbital make-up of the electronic states", "method": {"name": "r²SCAN+rVV10, with Löwdin's projections of the states", "program": "our DFT code", "known_error": "In our tests on 61 crystals, our DFT code and VASP agreed within 0.05 eV on a centre and 1 point on a share nine times in ten, but another choice of orbitals often changes a share by 10 to 60% of itself, and typically moves a centre by 0.1 eV, or by 0.3 for an early metal's d and 0.7 for a metal's p."}, "notes": ["Our DFT code projects the states on free atoms' orbitals, made orthogonal by Löwdin's method, and our own script averages over energy, so counts and shares are approximate.", "A shell's centre is the mean energy of the middle 80% of its filled states, over all its element's atoms, and its marks are the means around their 10% and 90% points. Its count includes its share of the bonds, so a formally empty shell has one too.", "Energies are from the valence-band top, and states are counted down to −12 eV, or −17 for Tl 6s, Tl 6p, Bi 6s, Bi 6p and Br 4p. A shell may have gaps between its marks, so its centre is a mean and needn't be a level. Weight in a distant band can pull a mark far out, and the centre too.", "The shares of the highest filled and the lowest empty state are means over any states that are degenerate with them. Those within 0.3 eV can differ, since a flatter band nearby can outweigh that state.", "The rest of the states lies in shells that aren't named, such as most elements' outer s, or in no orbital, as between the atoms. Most metals' empty p shells aren't projected on, so their neighbours' counts and shares take in part of that weight.", "These states are calculated without spin–orbit coupling, which would split Bi 6p, Br 4p and Tl 6p.", "The remaining notes are on the crystal's structure and ground state.", "r²SCAN+rVV10 puts Cu's and Ag's filled d levels too high, so such a compound's gap is typically 1 to 2 eV too narrow, and can close.", "With spin–orbit coupling a gap in r²SCAN+rVV10 is usually too narrow, so it needn't be nearer the real one than the gap without."], "values": {"filled_shells": {"Tl 6s": {"electrons_per_atom": 2.0, "centre_eV": -3.81, "lower_mark_eV": -5.1, "upper_mark_eV": -0.9}, "Tl 6p": {"electrons_per_atom": 0.8, "centre_eV": null, "lower_mark_eV": null, "upper_mark_eV": -1.6}, "Ag 4d": {"electrons_per_atom": 9.9, "centre_eV": -2.45, "lower_mark_eV": -3.6, "upper_mark_eV": -0.9}, "Bi 6s": {"electrons_per_atom": 2.0, "centre_eV": -10.03, "lower_mark_eV": -13.2, "upper_mark_eV": -3.4}, "Bi 6p": {"electrons_per_atom": 2.0, "centre_eV": null, "lower_mark_eV": null, "upper_mark_eV": -1.9}, "Br 4p": {"electrons_per_atom": 5.4, "centre_eV": -2.25, "lower_mark_eV": -4.3, "upper_mark_eV": -0.9}}, "shares_within_0.3_eV_of_the_valence_band_top_percent": {"Br 4p": 63, "Ag 4d": 26, "Bi 6s": 6, "Tl 6s": 3, "Bi 6p": 1, "Tl 6p": 1, "the rest": 1}, "shares_within_0.3_eV_of_the_conduction_band_bottom_percent": {"Bi 6p": 47, "Br 4p": 17, "Tl 6p": 6, "the rest": 29}, "shares_of_the_highest_filled_state_percent": {"Br 4p": 63, "Ag 4d": 27, "Bi 6s": 7, "Tl 6s": 1, "Tl 6p": 1, "the rest": 1}, "shares_of_the_lowest_empty_state_percent": {"Bi 6p": 46, "Br 4p": 15, "Tl 6p": 5, "the rest": 33}}, "structure": {"cell": {"a": 7.237, "b": 8.065, "c": 12.954, "beta": 122.83}, "sites": [["Tl", "4e", 0.2056, 0.0971, 0.7491], ["Ag", "2a", 0, 0, 0], ["Bi", "2d", 0.5, 0, 0.5], ["Br", "4e", 0.1233, 0.1864, 0.4521], ["Br", "4e", 0.2792, 0.6873, 0.4544], ["Br", "4e", 0.353, 0.0163, 0.246]], "relaxed_in": "r²SCAN+rVV10", "starting_structure": "a calculated one from the Alexandria database"}, "ground_state": {"method": "r²SCAN+rVV10", "program": "our DFT code", "energy_above_hull_meV_per_atom": 12, "magnetic_order": "none"}, "notes_on_the_results": {"notes": ["Part of Tl 6p lies far down, among the s bands, which pull its lower mark down to −14.7 eV, and can pull its centre too, which comes out at −4.73 eV, so neither is given as a value.", "Part of Bi 6p lies far down, among the s bands, which pull its lower mark down to −12.8 eV, and can pull its centre too, which comes out at −4.57 eV, so neither is given as a value."]}, "run_times": {"this_property": ["Our DFT code, r²SCAN+rVV10 single point with density of states (20 atoms, 36 k-points, 280-point k-mesh for the density of states): 86 s on 16 vCPUs (Intel Xeon)."]}}